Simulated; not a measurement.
{"property": "capture of carriers at a defect's level", "host": "wurtzite GaN", "formula": "GaN", "space_group": "P6_3mc", "defect": "Sc on a site of Ga next to an interstitial Ga", "symbol": "Sc_Ga–Ga_i", "level": "(+2/+1)", "series": ["Capture at the levels of Sc_Ga–Ga_i in wurtzite GaN", "Capture at the (+2/+1) level of Sc_Ga in wurtzite GaN, alone and with a neighbouring defect", "Capture at the (+2/+1) level of Ga_i in wurtzite GaN, alone and with a neighbouring defect"], "method": "Every value is calculated by DFT, and not measured, in our plane-wave PAW DFT code. Each is under its method's name: the screened hybrid HSE06; DD-r²SCAN, which is r²SCAN with a share of 1/ε∞ = 0.184 of unscreened exact exchange; the middle-range hybrid HISS; or plain r²SCAN, whose gap is too narrow. The cell has 156 sites, on r²SCAN's lattice, with one mean-value k-point and smooth cutoffs centred on 480 eV (HSE06 and HISS) and 510 eV (DD-r²SCAN and r²SCAN). Each charge's start came from a search of many sites, shapes and spins in r²SCAN and HSE06, on an earlier build. HSE06 relaxed those starts. To find two states that a downhill path joins, one charge's structure is then given the other charge and relaxed. Each method relaxed both states at those spins, and followed each along the line through the minima, with closed shells kept unpolarised. Lower electronic states were searched for at both minima's structures, and not at the other points. The points take a looser SCF tolerance than the default, which moved a test's energy by under 0.2 meV. Where the carrier leaves its orbital on the defect, the difference of the two curves is extended as a straight line. Levels have Kumagai and Oba's correction (Phys. Rev. B 89, 195205), and count from that method's own band edges. The ions beyond the cell are added, as a second vibration that a point charge displaces, to the relaxation energies, Huang–Rhys factors, light, barriers and cross-sections. Cross-sections follow Alkauskas, Yan and Van de Walle (Phys. Rev. B 90, 075202), on each method's anharmonic curves. All take HSE06's electron–phonon coupling with the bands within 26 meV of the edge, uncorrected for the cell's charge, and a point charge's Sommerfeld factor at HSE06's harmonic mean mass. That analysis is by our own code. There is no spin–orbit coupling, dispersion term, vibrational entropy or narrowing of the gap by vibrations.", "lab_check": {"result": "This kind missed most of the marks that were set before it was compared with measurements. Only its levels passed. The figures are HSE06's, mostly for Si, Ge and GaN, and no gate oxide or silicon nitride was checked.", "levels": "Passed in HSE06 and DD-r²SCAN, and missed in the other two. 55 of 57 were found, and missed by 0.13 eV on average (10% of the gap), and by up to 0.67. DD-r²SCAN's missed by 0.13, HISS's by 0.18 and r²SCAN's by 0.28. Differences within a host missed by 0.14 eV, which is 90% of their mean size, though those over 0.2 eV had the right sign in 93% of pairs. The only three in oxides (Ga₂O₃ and ZnO) were all about 0.4 eV too shallow (34 to 71% of their depth). HSE06's gaps of GaN and AlN are 8% too narrow, and the other hybrids' 5 to 16% too wide. Oxides' gaps may be further off.", "relaxation_energies": "Missed. 20 were too large by 0.17 eV on average (53% of the measured mean), as an offset and not a factor, and the other hybrids' were larger still. In GaN about 0.07 eV of that comes from how the measured ones are defined. Changes within a host were good to 28%, and those over 0.1 eV had the right sign in 96% of pairs. Ten phonon energies were 37% too low, largely as they leave out the ions beyond the cell.", "light": "Missed. All 16 energies were too low, by 0.45 eV on average (17%; DD-r²SCAN's missed by 12% and HISS's by 11%) and by up to 1.3 in ZnO, though changes over 0.2 eV within a host all had the right sign. Ten widths in GaN were within 11% on average, but their order was unreliable.", "cross_sections": "Missed badly. 30 of 44 got a value. The 16 that release under three times their relaxation energy were off by a median factor of 10, and by up to 10⁵. The other 14 were off by a median factor of about 6,000, and by up to 10¹⁰ or more, nearly all too low, as were all 7 at attractive centres.", "barriers": "Missed. The cross-sections' own had a value for only 11, which missed by 0.02 eV on average, or as much as their size. Of the 16 classical barriers on the curves, 8 were under 0.1 eV, and the rest were 0.12 to 2.3 eV. So a high barrier or a small cross-section here doesn't show that the real capture is slow."}, "known_error": "A random sample, of 69 levels of 25 defects, was repeated in HSE06 in a cell about twice as large, at one k-point. In gaps over 2 eV the levels moved by 0.3% of the gap on average, the relaxation energies by 1.5% of their mean and the barriers by 5% of theirs. In narrower gaps those were 1.3%, 7% and 27%, the last mostly in a few cases. Cross-sections typically moved under twofold, but at worst by over 10⁵ (in Ge). By the later, fuller set of those repeats, about one in nine distances between the minima, and one in seven Huang–Rhys factors, moved by 10% or more. Searching 26 crossings in all coordinates changed their barriers by about 20% of their mean, and lowered 5 by over 0.1 eV. In a small cell, VASP's HSE06 repeated 172 sums of the two relaxation energies to 0.3% of their mean in the wider gaps, and to 0.5% in the narrower. In one more it ended in another electronic state, and was 55% higher. A barrier that rests on an extended curve is rough. Searching 61 defects again, with three times the random moves, found a lower state at 7 of their 183 stable charges (4%).", "definitions": "Q is the mass-weighted distance along the straight line from the higher charge's minimum (x = 0) to the lower's (x = 1). A charge's relaxation energy is its energy at the other's structure above its own minimum. Its phonon energy is from the cell's curvature along Q about that minimum, and its Huang–Rhys factor counts the phonons in its relaxation. A barrier on the curves is the least classical energy at which the two states meet, with the carrier at its band's edge. Tunnelling or a crossing off the line can make a real activation energy far lower, and a repulsive centre's field adds to it. Marcus's is (released − λ)²/4λ, for the mean relaxation energy λ, where the two are within twofold. A capture is inverted if it releases more than the final charge's relaxation energy. Light's energies are vertical ones, between the level and that band's edge. They're given where they lie in the gap and both charges keep the carrier on the defect, and don't show that it glows. A width is at half height, for a Gaussian. It takes one vibration along the line for all those in the cell, and so is narrower than they would give wherever soft and stiff ones both take part. A cross-section is for direct capture by many phonons alone, into one final structure, and is the coefficient over √(3kT/m), with the density-of-states mass. It leaves out capture through excited or hydrogen-like states, other vibrations, Auger capture and light, so a real one can be far larger. The carrier is taken to be in its band, though many oxides trap holes by themselves. A host's atom between the sites, with an empty site beside it, has sometimes just swung aside by about 1 Å, with its bonds whole. A small v is a vacancy.", "notes_with_values_in_HSE06_unless_they_name_another_method": ["Some of these results are doubtful; see the notes after them."], "band_gap_eV": {"HSE06": 3.21, "DD-r²SCAN": 3.69, "HISS": 4.06, "r²SCAN": 2.36}, "level_above_valence_band_eV": {"HSE06": 2.39, "DD-r²SCAN": 2.67, "HISS": 2.88, "r²SCAN": 1.78}, "distance_between_the_minima_u½Å": {"HSE06": 6.59, "DD-r²SCAN": 6.8, "HISS": 7.17, "r²SCAN": 6.2}, "longest_move_of_an_atom_Å": {"HSE06": 0.62, "DD-r²SCAN": 0.65, "HISS": 0.69, "r²SCAN": 0.57}, "part_of_each_relaxation_energy_from_ions_beyond_the_cell_eV": 0.14, "states": [{"charge": 2, "net_spin_μB": 1, "structure_in_HSE06": "One Sc lies between the sites, with 6 N at 1.99 to 2.63 Å and 5 Ga at 2.37 to 2.62 Å. Of the host's other atoms, these have drawn apart: Ga–N from 1.95 to 2.98 Å.", "relaxation_energy_eV": {"HSE06": 1.41, "DD-r²SCAN": 1.49, "HISS": 1.66, "r²SCAN": 1.27}, "phonon_energy_meV": {"HSE06": 21, "DD-r²SCAN": 21, "HISS": 22, "r²SCAN": 20}, "Huang_Rhys_factor": {"HSE06": 63.0, "DD-r²SCAN": 66.0, "HISS": 71.0, "r²SCAN": 57.0}}, {"charge": 1, "net_spin_μB": 0, "structure_in_HSE06": "One Sc lies between the sites, with 6 N at 2.07 to 2.62 Å and 3 Ga at 2.31 to 2.53 Å. Of the host's other atoms, these have drawn apart: Ga–N from 1.95 to 2.75 Å, Ga–N from 1.95 to 2.59 Å and Ga–N from 1.95 to 2.58 Å.", "relaxation_is_a_rough_one_from_an_extended_curve_in": "HSE06, DD-r²SCAN and r²SCAN", "relaxation_energy_eV": {"HSE06": 1.33, "DD-r²SCAN": 1.41, "HISS": 1.69, "r²SCAN": 1.07}, "phonon_energy_meV": {"HSE06": 18, "DD-r²SCAN": 17, "HISS": 18, "r²SCAN": 17}, "Huang_Rhys_factor": {"HSE06": 69.0, "DD-r²SCAN": 75.0, "HISS": 86.0, "r²SCAN": 55.0}}], "electron_capture": {"reaction": "Sc_Ga–Ga_i(+2) + e⁻ → Sc_Ga–Ga_i(+1)", "centre": "attractive", "energy_released_eV": {"HSE06": 0.82, "DD-r²SCAN": 1.02, "HISS": 1.18, "r²SCAN": 0.58}, "barrier_rests_on_an_extended_curve_in": "DD-r²SCAN", "barrier_on_the_curves_eV": {"HSE06": 0.09, "DD-r²SCAN": 0.05, "HISS": 0.07}, "Marcus's_barrier_eV": {"HSE06": 0.05, "DD-r²SCAN": 0.03, "HISS": 0.04, "r²SCAN": 0.07}, "absorbed_light_that_frees_the_carrier_eV": {"HSE06": 2.24, "DD-r²SCAN": 2.51, "HISS": 2.84, "r²SCAN": 1.86}, "doubts_on_the_cross_section": "A value over 2.1e-13 cm² passes what s-wave scattering allows at 300 K, so it only shows that the capture is very fast.", "direct_multiphonon_cross_section_at_300_K_cm²": {"HSE06": 6.8e-14, "DD-r²SCAN": 3e-13, "HISS": 1.1e-13, "r²SCAN": 3.5e-14}, "its_range_among_the_hybrids_in_decades": 0.6, "in_HSE06": {"coupling_eV_per_u½Å": 0.048, "coupling_taken_at": "Sc_Ga–Ga_i(+1)", "Sommerfeld_factor_at_300_K": 15.0, "coefficient_at_300_K_cm³_per_s": 1.8e-06, "cross_section_cm²": {"150 K": 2.2e-14, "450 K": 9.1e-14}, "its_activation_energy_near_300_K_eV": 0.03}}, "hole_capture": {"reaction": "Sc_Ga–Ga_i(+1) + h⁺ → Sc_Ga–Ga_i(+2)", "centre": "repulsive", "energy_released_eV": {"HSE06": 2.39, "DD-r²SCAN": 2.67, "HISS": 2.88, "r²SCAN": 1.78}, "Marcus's_barrier_eV": {"HSE06": 0.19, "DD-r²SCAN": 0.26, "HISS": 0.22, "r²SCAN": 0.08}, "emitted_light_eV": {"HSE06": 0.98, "DD-r²SCAN": 1.18, "HISS": 1.22, "r²SCAN": 0.51}, "its_width_at_0_K_eV": {"HSE06": 0.37, "DD-r²SCAN": 0.37, "HISS": 0.38, "r²SCAN": 0.36}, "direct_multiphonon_cross_section_at_300_K_cm²": {"HSE06": 1.9e-22, "DD-r²SCAN": 3.7e-24, "HISS": 2.4e-24, "r²SCAN": 7.7e-20}, "its_range_among_the_hybrids_in_decades": 1.9, "in_HSE06": {"coupling_eV_per_u½Å": 0.008, "coupling_taken_at": "Sc_Ga–Ga_i(+1)", "Sommerfeld_factor_at_300_K": 0.0056, "coefficient_at_300_K_cm³_per_s": 1.9e-15, "cross_section_cm²": {"150 K": 4e-24, "450 K": 2.2e-21}, "its_activation_energy_near_300_K_eV": 0.15}}, "agreement_between_methods": {"the_level_lies": {"in the gap's upper half": "HSE06, DD-r²SCAN, HISS and r²SCAN"}, "the_lower_barrier_on_the_curves_is": {"the electron's": "HSE06, DD-r²SCAN and HISS", "neither, within 0.05 eV or both too high": "r²SCAN"}, "the_electron's_capture_is": {"not inverted": "HSE06, DD-r²SCAN, HISS and r²SCAN"}, "the_hole's_capture_is": {"inverted": "HSE06, DD-r²SCAN, HISS and r²SCAN"}, "range_of_λ_among_the_hybrids_as_percent_of_its_mean": 20}, "atoms_in_HSE06": {"orbital_that_takes_the_carrier": "By Löwdin's projections at x = 0.5 and one k-point, which can make like atoms differ, it has 25% on Sc1 (mostly d), 24% on Ga1 (mostly s), 9% on N5 (mostly p), 9% on N6 (mostly p) and 9% on N4 (mostly p), and 4% on the half of the atoms that is furthest from the defect.", "bonds_and_near_distances_that_change_most_Å_from_+2_to_+1": ["Ga1–N4 2.052 → 2.589", "Ga1–N5 2.050 → 2.582", "N7–Ga1 2.401 → 2.878", "N3–Sc1 2.228 → 2.468", "N2–Sc1 2.227 → 2.462", "N5–Sc1 2.326 → 2.154"], "columns": "atom | place at x = 0, in Å from the defect's middle | move to x = 1, in Å | moments at x = 0 and 1, in μB | Bader charges likewise", "nearest_atoms": ["Sc1 | 0.00 0.00 0.00 | -0.13 0.07 -0.30 | 0.40 0.00 | 1.60 1.74", "N1 | -1.26 0.73 1.35 | 0.04 -0.02 0.00 | 0.03 0.00 | -1.69 -1.71", "N2 | 1.84 0.76 1.00 | 0.02 -0.02 0.00 | 0.01 0.00 | -1.71 -1.71", "N3 | 0.26 -1.98 1.00 | 0.03 -0.01 0.00 | 0.01 0.00 | -1.71 -1.71", "N4 | 0.39 1.66 -1.58 | 0.17 0.02 0.03 | 0.07 0.00 | -1.70 -1.70", "N5 | -1.25 -1.17 -1.58 | 0.07 -0.16 0.03 | 0.07 0.00 | -1.70 -1.70", "Ga1 | -1.50 0.86 -1.62 | -0.45 0.25 0.34 | 0.19 0.00 | 1.35 0.71", "Ga2 | 2.12 0.83 -1.04 | 0.08 -0.01 0.05 | 0.02 0.00 | 1.63 1.63", "Ga3 | 0.34 -2.25 -1.04 | 0.05 -0.06 0.05 | 0.02 0.00 | 1.63 1.63", "N6 | -3.08 1.77 -1.69 | -0.35 0.20 -0.12 | 0.04 0.00 | -1.66 -1.68", "N7 | -1.31 0.76 -4.01 | 0.00 0.00 -0.05 | 0.00 0.00 | -1.72 -1.68"]}, "curves_in_HSE06": {"columns": "x | Q in u½Å | the cell's energy in eV above its own minimum, of Sc_Ga–Ga_i(+2) | of Sc_Ga–Ga_i(+1). Brackets mark a point that the curve leaves out, as one charge's electrons are changing their state there or before it, and a dash one that wasn't obtained.", "points": ["-0.94 | -6.16 | 2.846 | –", "-0.66 | -4.33 | 1.370 | –", "-0.46 | -3.05 | 0.637 | (1.765)", "-0.28 | -1.82 | 0.202 | (1.456)", "0.00 | 0.00 | 0.000 | (1.117)", "0.17 | 1.10 | 0.054 | 0.881", "0.33 | 2.19 | 0.194 | 0.616", "0.50 | 3.29 | 0.397 | 0.367", "0.67 | 4.39 | 0.650 | 0.170", "0.83 | 5.49 | 0.942 | 0.044", "1.00 | 6.59 | 1.269 | 0.000", "1.30 | 8.55 | 1.941 | 0.152", "1.59 | 10.48 | 2.718 | 0.612", "1.88 | 12.40 | 3.664 | 1.411", "2.18 | 14.39 | (4.887) | 2.610"]}, "host_crystal": {"primitive_cell_Å": ["3.1839 0.0000 0.0000", "-1.5920 2.7574 0.0000", "0.0000 0.0000 5.1846"], "supercell_matrix": [[3, -1, 1], [-2, -3, 2], [1, -2, -2]], "nearest_image_Å": 12.6, "means_over_directions_in_r²SCAN": {"optical_permittivity": 5.43, "static_permittivity": 9.95, "mean_longitudinal_optical_phonon_meV": 91}, "masses_of_one_band_and_valley_in_HSE06": {"electron": {"density_of_states": 0.2, "harmonic_mean": 0.2}, "hole": {"density_of_states": 1.4, "harmonic_mean": 0.51}}}, "notes_on_the_results": {"notes_with_values_in_HSE06_unless_they_name_another_method": ["In Sc_Ga–Ga_i(+2), Sc has left its site.", "Sc_Ga–Ga_i(+2) is never the lowest charge if another defect of the same atoms counts at +3 and +1 (a negative U), by at least 0.13 eV: +3 and +1 are equal at 2.52 eV from the valence band's edge.", "In Sc_Ga–Ga_i(+1), Sc has left its site.", "At the other charge's structure Sc_Ga–Ga_i(+1) has a lower electronic state than the one whose values are given: by 0.29 eV in HISS (net spin 0 μB).", "In HSE06, DD-r²SCAN and HISS an atom moves by over 0.6 Å, so one straight vibration describes the change only roughly."]}, "run_times": ["HSE06 relaxation and search for lower electronic states in our DFT code, 3 runs (157 atoms): 21 to 31 s each on one H100.", "HSE06 in our DFT code: both charges' relaxations, the points of both curves, and the searches for lower electronic states (157 atoms): 197 s on one H100.", "HSE06 relaxation of the perfect supercell, and band edges in the primitive cell, in our DFT code (156 atoms): 19 s on one H200.", "HSE06 electron–phonon couplings with the band edges in our DFT code (157 atoms): 53 s on one H100.", "DD-r²SCAN in our DFT code: both charges' relaxations, the points of both curves, and the searches for lower electronic states (157 atoms): 236 s on one H100.", "DD-r²SCAN relaxation of the perfect supercell, and band edges in the primitive cell, in our DFT code (156 atoms): 17 s on one H200.", "HISS in our DFT code: both charges' relaxations, the points of both curves, and the searches for lower electronic states (157 atoms): 302 s on one H100.", "HISS relaxation of the perfect supercell, and band edges in the primitive cell, in our DFT code (156 atoms): 28 s on one H200.", "r²SCAN in our DFT code: both charges' relaxations, the points of both curves, and the searches for lower electronic states (157 atoms): 971 s on 32 vCPUs (AMD EPYC 9755).", "r²SCAN relaxation of the perfect supercell, and band edges in the primitive cell, in our DFT code (156 atoms): 12 s on one H200."]}